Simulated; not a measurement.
{"formula": "Y2CuGe4", "space_group": "Amm2", "property": "orbital make-up of the electronic states", "method": {"name": "r²SCAN, with Löwdin's projections of the states", "program": "our DFT code", "known_error": "In our tests on 61 crystals, our DFT code and VASP agreed within 0.05 eV on a centre and 1 point on a share nine times in ten, but another choice of orbitals often changes a share by 10 to 60% of itself, and typically moves a centre by 0.1 eV, or by 0.3 for an early metal's d and 0.7 for a metal's p."}, "notes": ["Our DFT code projects the states on free atoms' orbitals, made orthogonal by Löwdin's method, and our own script averages over energy, so counts and shares are approximate.", "A shell's centre is the mean energy of the middle 80% of its filled states, over all its element's atoms, and its marks are the means around their 10% and 90% points. Its count includes its share of the bonds, so a formally empty shell has one too.", "Energies are from the Fermi level, and states are counted down to −12 eV, or −17 for Y 4d, Ge 4s and Ge 4p. A shell may have gaps between its marks, so its centre is a mean and needn't be a level. Weight in a distant band can pull a mark far out, and the centre too.", "Densities of states are of both spins, and are converged to about 5%, except beside narrow peaks and in dips. Those at the Fermi level are averaged over about 0.1 eV, so beside a steep edge they take in its tail.", "The rest of the states lies in shells that aren't named, such as most elements' outer s, or in no orbital, as between the atoms. Most metals' empty p shells aren't projected on, so their neighbours' counts and shares take in part of that weight.", "The d shell of Y is wide enough to take in part of the neighbours' states, so its weight in the filled states and at the Fermi level can be too high."], "values": {"filled_shells": {"Y 4d": {"electrons_per_atom": 2.2, "centre_eV": -2.7, "lower_mark_eV": -8.5, "upper_mark_eV": -0.5}, "Cu 3d": {"electrons_per_atom": 9.7, "centre_eV": -4.0, "lower_mark_eV": -4.9, "upper_mark_eV": -2.7}, "Ge 4s": {"electrons_per_atom": 1.4, "centre_eV": -8.77, "lower_mark_eV": -11.4, "upper_mark_eV": -3.5}, "Ge 4p": {"electrons_per_atom": 2.9, "centre_eV": -3.24, "lower_mark_eV": -7.7, "upper_mark_eV": -1.0}}, "states_at_the_fermi_level_per_eV_per_atom": 0.27, "mean_states_per_eV_per_atom_in_ranges_from_the_fermi_level": {"−1.5 to 0 eV": 0.4, "−0.3 to 0 eV": 0.33, "0 to 0.3 eV": 0.21, "0 to 1.5 eV": 0.29}, "shares_at_the_fermi_level_percent": {"Ge 4p": 42, "Y 4d": 42, "Cu 3d": 6, "Ge 4s": 6, "the rest": 4}, "states_at_the_fermi_level_per_eV_per_atom_of_its_element": {"Y 4d": 0.4, "Cu 3d": 0.11, "Ge 4s": 0.027, "Ge 4p": 0.2}}, "structure": {"cell": {"a": 3.977, "b": 4.067, "c": 16.971}, "sites": [["Y", "2a", 0, 0, 0], ["Y", "2b", 0.5, 0, 0.2111], ["Cu", "2a", 0, 0, 0.7835], ["Ge", "2a", 0, 0, 0.3644], ["Ge", "2a", 0, 0, 0.6459], ["Ge", "2b", 0.5, 0, 0.557], ["Ge", "2b", 0.5, 0, 0.8644]], "relaxed_in": "r²SCAN", "starting_structure": "a calculated one, made by putting other elements into a structure from the Materials Project or the Crystallography Open Database and relaxing it with the learned potential PET-OMat"}, "ground_state": {"method": "r²SCAN", "program": "our DFT code", "energy_above_hull_meV_per_atom": 22, "magnetic_order": "none"}, "notes_on_the_results": {"notes": ["Within 1.5 eV of the Fermi level the density of states, per eV and atom and averaged over about 0.1 eV, is highest (0.62) at the lower end of that range. Within 1.5 eV of the Fermi level it is lowest (0.19) at +0.25 eV."]}, "run_times": {"this_property": ["Our DFT code, r²SCAN single point with density of states (7 atoms, 9×9×9 k-mesh, 17×17×17 k-mesh for the density of states): 49 s on 16 vCPUs (AMD EPYC)."]}}